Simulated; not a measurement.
{"formula": "Ti6ON2", "space_group": "P-31m", "property": "electric field gradients and quadrupole couplings", "method": {"name": "r²SCAN", "program": "dft", "known_error": "In our tests on 74 crystals, 83 quadrupole couplings of various elements lay typically 10% from the measured ones, and within 25% four times in five, though small ones can be far off."}, "notes": ["The gradients are for atoms at rest. Vzz is the tensor's principal value of largest size. A coupling is the size of eQVzz/h, for the isotope's tabulated quadrupole moment Q (Stone, IAEA, INDC(NDS)-0833, 2021)."], "caution": "Some of these results are doubtful; see the notes after them.", "structure": {"cell": {"a": 5.171, "c": 4.762}, "sites": [["Ti", "6k", 0.3373, 0, 0.2528], ["O", "1a", 0, 0, 0], ["N", "2c", "1/3", "2/3", 0]], "relaxed_in": "r²SCAN", "starting_structure": "a calculated one from the Alexandria database"}, "values": {"sites": {"Ti": {"Vzz_1e21_V_per_m2": 2.89, "asymmetry": 0.44, "isotope": "49Ti", "quadrupole_coupling_size_MHz": 17.3, "highest_NQR_line_MHz": 3.63}, "O": {"Vzz_1e21_V_per_m2": -0.54, "asymmetry": 0.0, "isotope": "17O", "quadrupole_coupling_size_MHz": 0.336, "highest_NQR_line_MHz": 0.101}, "N": {"Vzz_1e21_V_per_m2": -0.16, "asymmetry": 0.0, "Vzz_axis": "along c", "isotope": "14N", "quadrupole_coupling_size_MHz": 0.081, "highest_NQR_line_MHz": 0.061}}}, "ground_state": {"method": "r²SCAN", "program": "dft", "energy_above_hull_meV_per_atom": 15, "magnetic_order": "none"}, "notes_on_the_results": {"notes": ["By Löwdin's projections, N's p orbital along the axis of Vzz holds 1.43 electrons, and the two across it 1.43 each on average. These counts move charge from anions to cations, so they compare only between sites with like neighbours, and to about 0.03 electron. In our tests an imbalance of under 0.2 electron followed the gradient poorly.", "At Ti and O, a coarser mesh of k-points may change the gradient by up to a quarter, or by 0.04 × 10²¹ V/m² where it is small."]}, "run_times": {"this_property": ["r²SCAN single point with electric field gradients, 2 runs (9 atoms): 8 s (4,050 k-points) and 8 s (2,016 k-points) on 16 vCPUs (AMD EPYC).", "r²SCAN single point (9 atoms, 1,100 k-points): 23 s on 4 vCPUs (AMD EPYC).", "Together these used 5.8 vCPU-minutes."]}}